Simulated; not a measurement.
{"formula": "K4HgNp3O12", "space_group": "Im-3m", "property": "electric field gradients and quadrupole couplings", "method": {"name": "r²SCAN+U (U = 1 eV on Np)", "program": "dft", "known_error": "In our tests on 74 crystals, none a known magnet or with a U, 83 quadrupole couplings lay typically 10% from the measured ones, but small ones can be far off, and in four salts with nearly degenerate d orbitals Fe's Mössbauer splittings were mostly 1.6 to 3 times too large."}, "notes": ["The gradients are for atoms at rest. Vzz is the tensor's principal value of largest size. A coupling is the size of eQVzz/h, for the isotope's tabulated quadrupole moment Q (Stone, IAEA, INDC(NDS)-0833, 2021). A site's number counts its element's sites in the structure's order.", "Spin–orbit coupling is left out, which can move the gradients at and beside Hg and Np. In our tests it moved some heavy elements' by next to nothing, and Bi's in Bi₂Se₃ by over half.", "The gradients are those of the magnetic state, whose order, uneven filling of the orbitals or slight distortion can give a site a gradient or an asymmetry that the structure's symmetry forbids. Where it makes a site's atoms differ, the largest is given. An NQR line leaves out the hyperfine field of that order, which would split it.", "The remaining notes are on the crystal's structure and ground state.", "The ground state's moments on neptunium are the spins alone, without the orbital moments that spin–orbit coupling brings. The real moments on neptunium, and their order, may be quite different, or they may vanish.", "With spin–orbit coupling a gap in r²SCAN+U is usually too narrow, so it needn't be nearer the real one than the gap without.", "r²SCAN+U can choose the wrong magnetic order, or give one to a crystal that really has none."], "caution": "The crystal's structure or ground state is in some doubt; see the notes after the results.", "structure": {"cell": {"a": 8.545}, "sites": [["K", "8c", 0.25, 0.25, 0.25], ["Hg", "2a", 0, 0, 0], ["Np", "6b", 0, 0.5, 0.5], ["O", "12d", 0.25, 0, 0.5], ["O", "12e", 0.2747, 0, 0]], "relaxed_in": "r²SCAN+U (U = 1 eV on Np)", "starting_structure": "a calculated one from the Alexandria database"}, "values": {"sites": {"K": {"Vzz_1e21_V_per_m2": 0.45, "asymmetry": 0.0, "Vzz_axis": "along ⟨111⟩", "isotope": "39K", "quadrupole_coupling_size_MHz": 0.653, "highest_NQR_line_MHz": 0.326}, "Hg": {"Vzz_1e21_V_per_m2": 0.0}, "Np": {"Vzz_1e21_V_per_m2": null}, "O1": {"Vzz_1e21_V_per_m2": 3.86, "asymmetry": 0.0, "isotope": "17O", "quadrupole_coupling_size_MHz": 2.39, "highest_NQR_line_MHz": 0.717}, "O2": {"Vzz_1e21_V_per_m2": 6.62, "asymmetry": 0.0, "isotope": "17O", "quadrupole_coupling_size_MHz": 4.1, "highest_NQR_line_MHz": 1.23}}}, "ground_state": {"method": "r²SCAN+U", "program": "dft", "energy_above_hull_meV_per_atom": 10, "magnetic_order": "antiferromagnetic"}, "notes_on_the_results": {"notes": ["In 10²¹ V/m², Vzz comes out as +37.8 (asymmetry 0.00) at Np. That isn't given as a value, since the f shell may be partly filled, and this calculation can't be relied on for which of its orbitals are filled.", "Among the atoms of K, Vzz lies along 4 different directions.", "The remaining notes are on the crystal's structure and ground state.", "The electrons with a U may settle in several states, and this is the lowest that a search found in this cell.", "The ground state's band edges weren't searched for again with spin–orbit coupling, so its gap with that may be too wide."]}, "run_times": {"this_property": ["r²SCAN+U single point with electric field gradients (40 atoms, 54 k-points, spin-polarised): 50 s on 16 vCPUs (Intel Xeon)."]}}